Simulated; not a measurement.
{"material": "MoSSe (S–Mo–Se from the bottom) on MoSe₂, parallel", "series": ["One layer on MoSe₂, parallel, on a common lattice: the upper layer changes", "MoSSe (S–Mo–Se from the bottom) on one layer, parallel, on a common lattice: the lower layer changes"], "method": "Plane-wave PAW DFT in VASP, with static nuclei and a dipole correction, for a free-standing stack. It's relaxed in r²SCAN+rVV10 at 380 eV and 12×12 k-points, and again in each of rev-vdW-DF2, optB86b-vdW and LDA, on that method's own lattice. The layers are strained to one lattice, at which their tensions cancel, so there is no moiré. HSE06-D3(BJ) gives single points on the r²SCAN+rVV10 structures, at 350 eV and 9×9 k-points. The RPA is a single point on PBEsol's orbitals at the r²SCAN+rVV10 structures, at 350 eV and 6×6 k-points in a cell 21 Å high, extrapolated from a response of up to 150 eV, without its long-wave term. Levels are generalised Kohn–Sham ones, on the mesh and the lines of symmetry, or for HSE06 on its mesh and at the main method's edges and valleys. Spin–orbit coupling is left out unless it's named, and starts with spin were tried in r²SCAN+rVV10. Each layer's type of structure is assumed, and it may never have been made in that form. The whole upper layer is shifted along the cell's long diagonal, and at each shift only its mean place in the plane is held. Each stacking keeps its symmetry, which in the hollows is threefold. Barriers and stresses are read from a Fourier series through those energies and slopes. Real bilayers switch by moving their walls, so the barrier gives no coercive field. The FFT grids are set by hand, so that compared runs share them, and VASP warns wherever one is under its accurate size.", "definitions": "In the eclipsed stacking the facing anions lie over each other, and the hollow ones are a third and two thirds of the cell's long diagonal from it. A stacking's letters are its planes' sites from the bottom, with capitals for the anions and a space between layers. Two layers are parallel if the sites run the same way from the first plane of each to its second. The binding energy is against the layers alone on the same lattice, per area of one interface, and a spacing is between the facing planes of atoms. The potential's step is the electrostatic potential in the vacuum above less that below, and so is positive where the dipole points up. An electron's vacuum level is that much higher below than above. The polarisation is the dipole per area, which is ε₀ times the step. The moved electrons are those that cross the middle of a gap as the layers are put together.", "known_errors": ["Against measurements, r²SCAN+rVV10's mean absolute error, as a share of their mean, is 16% for the steps of BN's and four dichalcogenides' parallel stacks of 2 to 6 layers (chiefly Wang et al., arXiv:2108.07659, and Cao et al., arXiv:2407.20303; 14 values, mostly too low; 18% in changes between like cases, with 13 of 16 the right way; mark met); 2.8% for a BN bilayer's steps up to 1.7 GPa (arXiv:2609.30491; 5 values, mostly too high; 13% in changes between like cases, with 10 of 10 the right way; mark met); 6% for the splittings at K between the layers of WSe₂ (2 values; 36% in changes between like cases, with 1 of 1 the right way; mark met); 7% for bilayers' shear modes (10 values, mostly too low; 29% in changes between like cases, with 4 of 4 the right way; mark met); 6% for their breathing modes (7 values, mostly too low; 48% in changes between like cases, with 5 of 5 the right way; mark met); 51% for a shear wall's width in WS₂ (Weston et al., arXiv:1911.12664, who don't define it; 1 value, too high; mark missed); 0.3% for hexagonal layers' lattice constants, against their bulk crystals' (11 values, mostly too high; 2.2% in changes between like cases, with 53 of 53 the right way; mark met); 1.6% for the distances between layers' middles, against their bulk crystals' (13 values, mostly too high; 3.4% in changes between like cases, with 67 of 67 the right way; mark met). The marks are our own, and were set beforehand.", "Barriers and binding energies weren't checked against measurements. In an early sample of these bilayers, the bridge's energy differs from the RPA's by 6% (40 cases, and 30% at worst) in r²SCAN+rVV10, and by 77% (40 cases, mostly above, and 124% at worst) in HSE06-D3(BJ). Neither the RPA nor HSE06-D3(BJ) has its own spacings, on which that energy depends steeply.", "The LDA has no long-range dispersion. Its binding energies in an early sample of bilayers differ from r²SCAN+rVV10's by 34% (144 cases, mostly below, and 50% at worst).", "In an early sample, Quantum ESPRESSO differs from VASP by 7% (47 cases, mostly below, and at worst −9.9 against +1.9 mV) in the step, and 11% (56 cases, mostly below, and 18% at worst) in the bridge's energy. Each such percentage is the sum of the differences' sizes over the sum of the values'. A later case can differ by more than the sample's worst.", "A Janus layer's own step differs between the codes through Quantum ESPRESSO's potentials, which were made for PBE. In one MoSSe layer its step is 11% under VASP's with PseudoDojo's and 5% over with SG15's, while harder potentials move VASP's by under 2%.", "Band edges and gaps weren't checked against measurements. These methods' gaps, HSE06's included, are usually under a free layer's quasiparticle gap."], "layers_from_the_bottom": [{"layer": "MoSe₂", "structure": "trigonal prismatic (H)", "r²SCAN+rVV10": {"own_lattice_constant_A": 3.302, "strain_percent": -1.06, "size_of_its_own_step_V": 0.0}}, {"layer": "MoSSe (S–Mo–Se from the bottom)", "structure": "trigonal prismatic (H)", "r²SCAN+rVV10": {"own_lattice_constant_A": 3.236, "strain_percent": 0.98, "size_of_its_own_step_V": 0.733}}], "symmetry": "The two hollow stackings aren't related by symmetry, so they can differ in energy, and their dipoles needn't be opposite.", "lattice_constant_A": {"r²SCAN+rVV10": 3.267, "rev-vdW-DF2": 3.259, "optB86b-vdW": 3.257, "LDA": 3.211}, "binding_energy_in_the_lower_hollow_meV_per_A2": {"r²SCAN+rVV10": 21.82, "LDA": 13.96}, "stackings": {"first hollow": {"sites": "AbA BcB", "spacing_A": {"r²SCAN+rVV10": 3.142, "rev-vdW-DF2": 3.037, "optB86b-vdW": 3.053, "LDA": 2.904}, "potential's_step_mV": {"r²SCAN+rVV10": 579.6, "rev-vdW-DF2": 550.5, "optB86b-vdW": 559.8, "LDA": 490.5, "HSE06-D3(BJ)": 650.1}, "upward_force_left_on_the_upper_layer_eV_per_A_per_cell": {"HSE06-D3(BJ)": -0.143}, "electrons_moved_up_1e12_per_cm2": {"r²SCAN+rVV10": [4.88]}, "shear_mode_of_rigid_layers_per_cm": {"r²SCAN+rVV10": 18.6, "rev-vdW-DF2": 20.4, "optB86b-vdW": 20.0, "LDA": 23.4}, "breathing_mode_of_rigid_layers_per_cm": {"r²SCAN+rVV10": 30.6, "rev-vdW-DF2": 32.1, "optB86b-vdW": 31.5, "LDA": 33.4}, "gap_eV": {"r²SCAN+rVV10": 0.842, "rev-vdW-DF2": 0.811, "rev-vdW-DF2 with spin–orbit coupling": 0.794, "optB86b-vdW": 0.836, "LDA": 0.829, "HSE06": 1.192}, "valence_and_conduction_edges_against_the_vacuum_above_eV": {"r²SCAN+rVV10": [-4.837, -3.995], "rev-vdW-DF2": [-4.815, -4.004], "rev-vdW-DF2 with spin–orbit coupling": [-4.803, -4.009], "optB86b-vdW": [-4.78, -3.944], "LDA": [-4.754, -3.925], "HSE06": [-5.003, -3.81]}, "their_places": {"r²SCAN+rVV10": ["Γ, with 54% and 46% on the layers from the bottom", "K, with 0% and 100% on the layers from the bottom"], "rev-vdW-DF2 with spin–orbit coupling": ["Γ, with 52% and 48% on the layers from the bottom", "K, with 0% and 100% on the layers from the bottom"], "HSE06": ["Γ, with 56% and 44% on the layers from the bottom", "K, with 0% and 100% on the layers from the bottom"]}}, "second hollow": {"sites": "AbA CaC", "energy_over_the_first_hollow_meV_per_cell": {"r²SCAN+rVV10": 5.5, "optB86b-vdW": 7.02, "LDA": 10.06, "HSE06-D3(BJ)": 10.33, "RPA@PBEsol": 6.63}, "spacing_A": {"r²SCAN+rVV10": 3.181, "rev-vdW-DF2": 3.085, "optB86b-vdW": 3.101, "LDA": 2.969}, "potential's_step_mV": {"r²SCAN+rVV10": 695.8, "rev-vdW-DF2": 684.0, "optB86b-vdW": 687.6, "LDA": 664.7, "HSE06-D3(BJ)": 759.3}, "upward_force_left_on_the_upper_layer_eV_per_A_per_cell": {"HSE06-D3(BJ)": -0.138}, "electrons_moved_up_1e12_per_cm2": {"r²SCAN+rVV10": [1.22]}, "shear_mode_of_rigid_layers_per_cm": {"r²SCAN+rVV10": 16.8, "rev-vdW-DF2": 18.0, "optB86b-vdW": 17.7, "LDA": 20.1}, "breathing_mode_of_rigid_layers_per_cm": {"r²SCAN+rVV10": 30.4, "rev-vdW-DF2": 31.7, "optB86b-vdW": 31.1, "LDA": 32.2}, "gap_eV": {"r²SCAN+rVV10": 0.805, "rev-vdW-DF2": 0.778, "rev-vdW-DF2 with spin–orbit coupling": 0.7, "optB86b-vdW": 0.806, "LDA": 0.808, "HSE06": 1.112}, "valence_and_conduction_edges_against_the_vacuum_above_eV": {"r²SCAN+rVV10": [-4.797, -3.991], "rev-vdW-DF2": [-4.778, -4.0], "rev-vdW-DF2 with spin–orbit coupling": [-4.705, -4.005], "optB86b-vdW": [-4.745, -3.94], "LDA": [-4.728, -3.919], "HSE06": [-4.919, -3.807]}, "their_places": {"r²SCAN+rVV10": ["Γ, with 60% and 40% on the layers from the bottom", "K, with 0% and 100% on the layers from the bottom"], "rev-vdW-DF2 with spin–orbit coupling": ["K, with 99% and 1% on the layers from the bottom", "K, with 0% and 100% on the layers from the bottom"], "HSE06": ["K, with 100% and 0% on the layers from the bottom", "K, with 0% and 100% on the layers from the bottom"]}}, "bridge": {"sites": "midway between the hollows", "energy_over_the_first_hollow_meV_per_cell": {"r²SCAN+rVV10": 18.36, "LDA": 26.14, "HSE06-D3(BJ)": 31.93, "RPA@PBEsol": 18.65}, "spacing_A": {"r²SCAN+rVV10": 3.263, "LDA": 3.084}, "potential's_step_mV": {"r²SCAN+rVV10": 645.4, "LDA": 591.3, "HSE06-D3(BJ)": 713.0}, "upward_force_left_on_the_upper_layer_eV_per_A_per_cell": {"HSE06-D3(BJ)": -0.128}}, "eclipsed": {"sites": "AbA AbA", "energy_over_the_first_hollow_meV_per_cell": {"r²SCAN+rVV10": 76.25, "optB86b-vdW": 78.92, "LDA": 81.63, "HSE06-D3(BJ)": 137.12}, "spacing_A": {"r²SCAN+rVV10": 3.785, "rev-vdW-DF2": 3.695, "optB86b-vdW": 3.701, "LDA": 3.709}, "potential's_step_mV": {"r²SCAN+rVV10": 679.1, "rev-vdW-DF2": 665.2, "optB86b-vdW": 673.4, "LDA": 639.9, "HSE06-D3(BJ)": 743.0}, "upward_force_left_on_the_upper_layer_eV_per_A_per_cell": {"HSE06-D3(BJ)": -0.103}}}, "sliding_between_the_hollows": {"change_in_the_step_from_the_first_to_the_second_mV": {"r²SCAN+rVV10": 116.3, "rev-vdW-DF2": 133.5, "optB86b-vdW": 127.8, "LDA": 174.2, "HSE06-D3(BJ)": 109.2}, "half_the_change_in_polarisation_pC_per_m": {"r²SCAN+rVV10": 0.515, "rev-vdW-DF2": 0.591, "optB86b-vdW": 0.566, "LDA": 0.771, "HSE06-D3(BJ)": 0.484}, "methods_agree_on_that_change's_sign": "yes", "methods_agree_on_the_lower_hollow": "yes", "barrier_from_the_lower_hollow_meV_per_cell": {"r²SCAN+rVV10": 18.44, "LDA": 26.31}, "barrier_from_the_lower_hollow_meV_per_A2": {"r²SCAN+rVV10": 1.994, "LDA": 2.945}, "barrier_from_the_higher_hollow_meV_per_cell": {"r²SCAN+rVV10": 12.94, "LDA": 16.24}, "largest_shear_stress_out_of_the_lower_hollow_MPa": {"r²SCAN+rVV10": 510.0, "optB86b-vdW": 576.0, "LDA": 778.0}}, "r²SCAN+rVV10_along_the_long_diagonal": {"shift_from_the_eclipsed_stacking_A": [0.0, 0.943, 1.886, 2.358, 2.83, 3.301, 3.773, 4.716], "energy_meV_per_cell": [76.25, 48.89, 0.0, 9.88, 18.36, 13.29, 5.5, 49.58], "spacing_A": [3.785, 3.518, 3.142, 3.208, 3.263, 3.229, 3.181, 3.523], "potential's_step_mV": [679.1, 652.0, 579.6, 605.2, 645.4, 679.5, 695.8, 671.4]}, "second_code": {"method": "rev-vdW-DF2 in Quantum ESPRESSO, with PseudoDojo's norm-conserving potentials at 90 Ry, on VASP's structures", "bridge's_energy_over_the_first_hollow_meV_per_cell": {"Quantum ESPRESSO": 18.91}, "first_hollow's_step_mV": {"VASP": 550.5, "Quantum ESPRESSO": 491.4}}, "r²SCAN+rVV10_structure_in_the_first_hollow": {"cell_A": [[2.8296, -1.6337, 0.0], [2.8296, 1.6337, 0.0], [0.0, 0.0, 24.0]], "fractional_positions": {"Se": "0.0000 0.0000 0.2982; 0.0000 0.0000 0.4376; 0.3333 0.3333 0.7018", "Mo": "0.3333 0.3333 0.3679; 0.6667 0.6667 0.6317", "S": "0.3333 0.3333 0.5685"}}, "run_times": ["rev-vdW-DF2 single point in Quantum ESPRESSO, 3 runs (6 atoms): 208 to 317 s each on 16 vCPUs (AMD EPYC, Intel Xeon)."]}